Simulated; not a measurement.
{"series": "CH3N(CH)CH3*, on the clean faces of conductors", "what_changes": "the face", "about": "These values are gathered from the members' own records, and the series may have further members that aren't given here. A pair of members is compared in the methods that have both. The methods disagree on it if two put it in opposite orders, each by more than any stated margin, and it's otherwise too close to tell if one is within that margin. Signs are counted likewise. A percentage is null where the mean size is within the margin. Agreement between methods doesn't show that they're right.", "quantities": [{"quantity": "the energy of 3 CH4(g) + NH3(g) → CH3N(CH)CH3* + 4 H2(g), in eV", "methods_and_checks": ["Plane-wave PAW DFT. rev-vdW-DF2 made the structures and vibrations, from starts that learned potentials proposed, and r²SCAN+rVV10, optB88-vdW and RPBE are single points on those structures. optB88-vdW is close kin to rev-vdW-DF2, so their agreement shows little, and RPBE has no dispersion, so it binds large fragments too weakly. A star marks what is adsorbed. Each fragment is alone in its cell on a clean face, where a film that grows is crowded and rough. Energies are electronic, with no zero-point energy unless they say so. Against 9 binding energies of H, O and small molecules on Ru, Rh and Ir, derived from measurements, the mean absolute error was 0.33 eV (29% of the mean size) in rev-vdW-DF2, 0.49 (43%) in r²SCAN+rVV10, 0.33 (29%) in optB88-vdW and 0.29 (25%) in RPBE. In rev-vdW-DF2, all of them were too strong. RPBE's error is mostly that of NH₃ and two alkanes, which it binds too weakly or not at all. In rev-vdW-DF2, 7 differences between them of over 0.2 eV (0.61 on average) were 25% off, and 100% had the right sign. So rev-vdW-DF2 missed our pass mark (0.2 eV and 25%, with differences under 50% off and 85% right in sign). Trends between faces are barely tested. No measured case had a halogen, a precursor or a large ligand, or was on Mo or a compound."], "members": [{"member": "Al₃Ti(110)", "rev-vdW-DF2": 2.81, "r²SCAN+rVV10": 3.18, "optB88-vdW": 2.72, "RPBE": 4.25}, {"member": "Co(0001)", "rev-vdW-DF2": 2.52, "r²SCAN+rVV10": 2.92, "optB88-vdW": 2.57, "RPBE": 4.27}, {"member": "CoAl(110)", "note": "In DFT 2 of its 5 starts didn't stay whole, and the lowest of those became CH3N(C)CH3* + H*, so this minimum may be a high and short-lived one, whose energy is no guide to how strongly the face binds it.", "rev-vdW-DF2": 2.41, "r²SCAN+rVV10": 2.77, "optB88-vdW": 2.41, "RPBE": 3.9}, {"member": "Cu(111)", "rev-vdW-DF2": 3.48, "r²SCAN+rVV10": 3.72, "optB88-vdW": 3.43, "RPBE": 4.8}, {"member": "D0₂₃-ZrAl₃(110)", "rev-vdW-DF2": 2.67, "r²SCAN+rVV10": 3.03, "optB88-vdW": 2.6, "RPBE": 4.07}, {"member": "Ir(111)", "rev-vdW-DF2": 1.65, "r²SCAN+rVV10": 1.77, "optB88-vdW": 1.68, "RPBE": 3.41}, {"member": "NiAl(110)", "rev-vdW-DF2": 2.92, "r²SCAN+rVV10": 3.21, "optB88-vdW": 2.85, "RPBE": 4.48}, {"member": "Rh(111)", "rev-vdW-DF2": 1.97, "r²SCAN+rVV10": 2.14, "optB88-vdW": 1.97, "RPBE": 3.71}, {"member": "RhAl(110)", "rev-vdW-DF2": 2.72, "r²SCAN+rVV10": 3.03, "optB88-vdW": 2.7, "RPBE": 3.91}, {"member": "Ru(0001)", "note": "In DFT 1 of its 3 starts didn't stay whole, and the lowest of those became CH3N(C)CH3* + H*, so this minimum may be a high and short-lived one, whose energy is no guide to how strongly the face binds it.", "rev-vdW-DF2": 1.91, "r²SCAN+rVV10": 2.13, "optB88-vdW": 1.93, "RPBE": 3.65}, {"member": "RuAl(110)", "rev-vdW-DF2": 2.23, "r²SCAN+rVV10": 2.49, "optB88-vdW": 2.23, "RPBE": 3.77}, {"member": "W(110)", "rev-vdW-DF2": 1.51, "r²SCAN+rVV10": 1.65, "optB88-vdW": 1.57, "RPBE": 3.14}, {"member": "δ-Ni₂Si(100)", "rev-vdW-DF2": 2.63, "r²SCAN+rVV10": 2.94, "optB88-vdW": 2.57, "RPBE": 3.75}, {"member": "θ-CuAl₂(101)", "rev-vdW-DF2": 2.95, "r²SCAN+rVV10": 3.19, "optB88-vdW": 2.9, "RPBE": 4.43}], "agreement": {"margin": 0.05, "all methods but RPBE": {"on_each_member's_sign": {"agree": 14, "disagree": 0}, "on_each_pair's_order": {"agree": 82, "disagree": 0, "too_close_to_tell": 9}}, "all methods": {"on_each_member's_sign": {"agree": 14, "disagree": 0}, "on_each_pair's_order": {"agree": 76, "disagree": 5, "too_close_to_tell": 10}}, "r²SCAN+rVV10 against rev-vdW-DF2": {"on_each_member's_sign": {"agree": 14, "disagree": 0}, "on_each_pair's_order": {"agree": 84, "disagree": 0, "too_close_to_tell": 7}, "mean_difference": 0.271, "mean_absolute_difference_as_percent_of_the_mean_size": 11.0, "mean_absolute_difference_in_changes_between_members_as_percent_of_their_mean_size": 16.2}, "optB88-vdW against rev-vdW-DF2": {"on_each_member's_sign": {"agree": 14, "disagree": 0}, "on_each_pair's_order": {"agree": 84, "disagree": 0, "too_close_to_tell": 7}, "mean_difference": -0.0179, "mean_absolute_difference_as_percent_of_the_mean_size": 1.7, "mean_absolute_difference_in_changes_between_members_as_percent_of_their_mean_size": 8.8}, "RPBE against rev-vdW-DF2": {"on_each_member's_sign": {"agree": 14, "disagree": 0}, "on_each_pair's_order": {"agree": 80, "disagree": 4, "too_close_to_tell": 7}, "mean_difference": 1.51, "mean_absolute_difference_as_percent_of_the_mean_size": 61.5, "mean_absolute_difference_in_changes_between_members_as_percent_of_their_mean_size": 37.6}}}]}